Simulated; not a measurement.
{"formula": "MgTlSb", "space_group": "Pnma", "property": "effective masses", "method": {"name": "r²SCAN+rVV10 without spin–orbit coupling or phonons, as the bare bands' conductivity masses, averaged over each edge's carriers at 300 K", "program": "The DFT code and BoltzTraP2 26.3.1", "known_error": "Without spin–orbit coupling, masses in compounds of Tl, Pb, Bi, Po or At can be far off, and in our tests on two lead chalcogenides were about four times the measured ones or more."}, "notes": ["A carrier's mass is the harmonic mean over directions.", "The distance to the next band is the least at one k-point, among the states within 0.1 eV of the edge.", "Spin–orbit coupling on its heavy atoms can change the masses markedly.", "Coordinates of k are in the reciprocal axes of the conventional cell.", "The remaining notes are on the crystal's structure and ground state.", "Without spin–orbit coupling, a narrow gap in r²SCAN+rVV10 of a compound of Sb, Te, Hg or Tl can be too wide as well as too narrow.", "With spin–orbit coupling a gap in r²SCAN+rVV10 is usually too narrow, so it needn't be nearer the real one than the gap without."], "caution": "Some of these results are doubtful; see the notes after them.", "values": {"electron_mass_mₑ": 0.19, "electron_masses_by_direction_mₑ": {"along c": 0.12, "along b": 0.23, "along a": 0.31}, "electron_density_of_states_mass_mₑ": 0.54, "effective_density_of_conduction_states_at_300_K_per_cm3": 9.9e+18, "conduction_bottom_at": "near k = (0, 0.44, 0.34)", "distance_to_the_next_conduction_band_eV": 0.0, "hole_mass_mₑ": 0.61, "hole_masses_by_direction_mₑ": {"along b": 0.4, "along a": 0.6, "along c": 1.3}, "hole_density_of_states_mass_mₑ": 2.0, "effective_density_of_valence_states_at_300_K_per_cm3": 7e+19, "valence_top_at": "near k = (0.17, 0, 0)", "distance_to_the_next_valence_band_eV": 0.2}, "structure": {"cell": {"a": 8.918, "b": 4.811, "c": 7.897}, "sites": [["Mg", "4c", 0.1373, 0.25, 0.0731], ["Tl", "4c", 0.0239, 0.25, 0.6477], ["Sb", "4c", 0.313, 0.25, 0.3763]], "relaxed_in": "r²SCAN+rVV10", "starting_structure": "a calculated one from the Open Quantum Materials Database"}, "ground_state": {"method": "r²SCAN+rVV10", "program": "dft", "energy_above_hull_meV_per_atom": 0, "magnetic_order": "none"}, "notes_on_the_results": {"notes": ["A check of the slopes at some points suggests that the interpolation makes the holes about 7% too light."]}, "run_times": {"this_property": ["r²SCAN+rVV10 single point with band energies, 6 runs (12 atoms, 72 k-points): from 5 s (bands at 40 k-points) to 31 s (bands at 320 k-points) on 16 vCPUs, summing to 1.7 min.", "r²SCAN+rVV10 single point with band energies (12 atoms, 72 k-points, bands at 1 k-point): 15 s on 4 vCPUs (Intel Xeon).", "BoltzTraP2, band interpolation and Boltzmann transport (12 atoms, 8 bands, 746 irreducible k-points): 14 s on 4 vCPUs (AMD EPYC).", "Together these used 29 vCPU-minutes."]}}